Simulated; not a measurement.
{"formula": "ZrS2", "space_group": "P-3m1", "property": "point defect", "of": {"defect": "P on S's site"}, "method": {"name": "HSE06 supercell at one k-point, with the atoms relaxed from where r²SCAN+rVV10 left them after a search in PBEsol, and corrected for its size, with r²SCAN+rVV10's changes of energy in a larger supercell of 108 atoms", "program": "VASP 6.6.1, with our DFT code for the band gap and the permittivities, and pydefect 0.10.1 for the correction", "known_error": "Only two deep acceptors' levels were checked, which were 0.06 and 0.13 eV deeper than measured; those tests had no larger supercell and no relaxation in the hybrid."}, "notes": ["Charges from +3 to −1 were calculated, in a supercell of 54 atoms whose images lie 11.0 Å apart. There, at one mean-value k-point, away from Γ, VASP relaxed 23 defect structures with PBEsol, and then, with r²SCAN+rVV10, the best at each charge that the defect held. A relaxation stops, often at its first step in the second functional, once it is predicted to gain under 4 meV more in the first or 8 meV in the second, and that gain is counted. One that runs out of steps may have up to 50 meV left. The size correction (after Kumagai and Oba) uses a static permittivity of 6 to 43 by axis.", "The remaining notes are on the crystal's structure and ground state.", "The gap in r²SCAN+rVV10 is typically 20 to 30% too narrow, by our tests."], "caution": "Some of these results are doubtful; see the notes after them.", "structure": {"cell": {"a": 3.674, "c": 5.862}, "sites": [["Zr", "1a", 0, 0, 0], ["S", "2d", "1/3", "2/3", 0.2461]], "relaxed_in": "r²SCAN+rVV10", "starting_structure": "a calculated one from the Materials Project"}, "values": {"host_band_gap_eV": 1.71, "stable_charges": [3, -1], "transition_levels": [{"charges": "+3/-1", "above_valence_band_eV": 0.85, "below_conduction_band_eV": 0.86}]}, "ground_state": {"method": "r²SCAN+rVV10", "program": "our DFT code", "energy_above_hull_meV_per_atom": 0, "magnetic_order": "none"}, "notes_on_the_results": {"notes": ["VASP then relaxed the perfect cell and five of the defect's structures in HSE06, on the same lattice but without dispersion forces. The perfect cell's atoms moved by up to 0.02 Å, which gained 0.05 eV, and the defect's structures were given the same moves beforehand. The valence-band top is the perfect cell's highest level, moved by r²SCAN's step from its k-point to the true top. The gap of 1.71 eV is HSE06's by our DFT code on r²SCAN's structure, plus the 0.04 eV by which relaxing widened it at the cell's k-point.", "With r²SCAN+rVV10, VASP also relaxed the states that are stable or nearly so in a larger supercell, of 108 atoms whose images lie 14.0 Å apart, and corrected them likewise. That changed their energies by +0.89 eV at +3, +0.38 eV at +2, +0.16 eV at +1, −0.05 eV at 0 and −0.08 eV at −1. HSE06 wasn't run in that cell, and its energies at those charges are given the same changes. A still larger cell might move a level by up to as much again, either way.", "As the Fermi level rises through the gap, the defect's charge goes from +3 to −1. (+3/−1) lies 0.85 eV above the valence-band top and 0.86 eV below the conduction-band bottom. It takes more than one electron at once (negative U), and there the charge +2 lies 0.69 eV higher by a hydrogen-like estimate, +1 lies 0.54 eV higher and 0 lies 0.31 eV higher.", "Counting from the valence-band top, the study from r²SCAN+rVV10's energies, in HSE06's gap of 1.67 eV on r²SCAN's structure, has (+3/−1) at 0.76 eV.", "At a charge of −1, it has 3 Zr at 2.52 Å, where S had 3 Zr at 2.56 Å. At a charge of +3, it has 2 S at 2.14 to 2.17 Å, where S had 3 Zr at 2.56 Å, and lies 2.2 Å off the site, and one Zr atom has moved 2.6 Å away from the defect's site.", "At a charge of +1 it can rearrange, but the best such structure that was found misses being stable by 0.54 eV where it comes nearest: it has 1 S at 2.17 Å and 2 Zr at 2.69 Å, where S had 3 Zr at 2.56 Å, and lies 0.6 Å off the site, and one S atom has moved 1.0 Å towards the defect's site.", "The defect's own relaxation in HSE06 gained 0.04 eV at +3, 0.04 eV at +2, 0.03 eV at +1, 0.01 eV at 0 and 0.00 eV at −1.", "The following capture's numbers are only for information, and aren't settled, since one of its two states isn't counted as stable. At a charge of 0 the defect can capture an electron from the conduction-band bottom, which frees 1.18 eV. The atoms then move, by 2.2 amu^½ Å in mass-weighted distance, and give 0.46 eV to phonons, so the emission peaks at 0.72 eV. Of that relaxation, 0.18 eV is the correction for the cell's size, mostly for the ions' polarisation beyond it. The motion and its forces are only those within the cell. By the forces that set off that motion, the phonons' mean energy is 32 meV, and so the Huang–Rhys factor is 14. That makes the band 0.29 eV wide at half its height in the cold, and 0.39 eV at 300 K. The two states' parabolas cross 0.28 eV up, which is the classical barrier to capture without light. Any error in HSE06's gap passes into these energies. This capture is at the level (0/−1), 0.54 eV above the valence-band top and 1.18 eV below the conduction-band bottom. That isn't among the levels above, since the state at a charge of 0 misses being stable by 0.31 eV where it comes nearest. In that state, with one unpaired electron and 51% of the atoms' spin on one P, it has 3 Zr at 2.60 Å, where S had 3 Zr at 2.56 Å.", "At a charge of +3 it has moved so far that it is really an interstitial beside a vacancy. At a charge of +3 the larger supercell changed the energy by far more than is usual, so the two cells may have relaxed to different structures, and the energies and levels there are less sure. Only the nearest neighbours are listed, so longer bonds may be left out."]}, "run_times": {"this_property": ["Our DFT code, r²SCAN single point, 2 runs (3 atoms): 5 s (144 k-points) and 6 s (700 k-points) on 4 vCPUs (AMD EPYC).", "Our DFT code, r²SCAN single point with band energies, 3 runs (3 atoms): from 3 s (144 k-points, bands at 41 k-points) to 6 s (144 k-points, bands at 127 k-points) on 4 vCPUs (AMD EPYC), summing to 13 s.", "Our DFT code, HSE06 single point with band energies (3 atoms, 288 k-points, bands at 3 k-points): 21 s on 16 vCPUs (AMD EPYC).", "Our DFT code, r²SCAN DFPT Γ-point phonons, permittivity and Born charges with their ground state (3 atoms, 288 k-points, 288-point k-mesh for the density and further k-points of its own for the field's response): 17 s on 4 vCPUs (AMD EPYC).", "pydefect, finite-size charge corrections, 34 runs: 2 to 4 s each on 4 vCPUs, summing to 84 s.", "Its runs, timed or not, include those on the perfect crystal, and the semilocal search for the defect's structures."]}}